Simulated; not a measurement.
{"formula": "Na2Ta4O11", "space_group": "R-3c", "property": "an insulator's quasiparticle gap, as photoemission measures it", "method": {"name": "G₀W₀, starting from the crystal as relaxed in r²SCAN", "program": "dft", "settings": {"start": "r²SCAN"}, "as_run": ["G₀W₀ from r²SCAN, by the DFT code, on the structure that r²SCAN relaxed in the DFT code, with the screening's full dependence on frequency and without spin–orbit coupling or phonons."], "by_quantity": ["band gap, least direct gap: G₀W₀ from r²SCAN"], "in_general": "One step of many-body perturbation theory corrects a starting functional's band edges for screened exchange and correlation. Excitons, phonons and spin–orbit coupling, which usually lower absorption edges, are left out. Started from r²SCAN it averaged 0.1 eV above 24 simple solids' measured gaps, and started from HSE06 0.3, scattering by 0.2. From r²SCAN, shallow filled d levels left gaps too narrow, by 1.4 eV in CuCl and 0.5 in ZnO, probably partly because our basis is incomplete. The DFT code calculates the quasiparticle levels. Our own scripts extrapolate them in plane waves and k-points, interpolate the corrections onto the crystal's denser bands, and for heavy atoms may estimate spin–orbit coupling from its effect in r²SCAN."}, "notes": ["G₀W₀ from r²SCAN, by the DFT code, on the structure that r²SCAN relaxed in the DFT code, with the screening's full dependence on frequency and without spin–orbit coupling or phonons."], "structure": {"cell": {"a": 6.212, "c": 36.685}, "sites": [["Na", "12c", 0, 0, 0.1655], ["Ta", "6b", 0, 0, 0], ["Ta", "18e", 0.3633, 0, 0.25], ["O", "12c", 0, 0, 0.0939], ["O", "18e", 0.752, 0, 0.25], ["O", "36f", 0.0319, 0.2775, 0.5307]], "relaxed_in": "r²SCAN", "starting_structure": "a measured one from the Crystallography Open Database"}, "values": {"band_gap_by_G₀W₀_from_r²SCAN_in_eV": 5.39, "least_direct_gap_by_G₀W₀_from_r²SCAN_in_eV": 5.49, "excess_of_the_least_direct_gap_over_the_band_gap_by_G₀W₀_from_r²SCAN_in_eV": 0.11}, "notes_on_the_results": {"notes": ["Band gap by G₀W₀: 5.39 eV, indirect, from Γ to the zone-boundary point k = (0, 0.5, 1). The least direct gap is 5.49 eV, at the zone-boundary point k = (0, 0.5, 1). Here k is in the reciprocal axes of the conventional cell.", "In r²SCAN, G₀W₀'s two edge states lie 4.01 eV apart. With bare exact exchange in place of r²SCAN's exchange and correlation they would lie 13.9 eV apart, so screening takes back 8.5 eV. The quasiparticles' weights Z are 0.77 at the top and 0.80 at the bottom.", "Convergence: 16 k-points, with the screening and the empty bands cut off at 100 eV, give an unconverged 5.02 eV. Extrapolating the mesh, from 4 and 16 points, changes that by −0.01 eV. Extrapolating the basis, by runs with harder PAW files and cutoffs of up to 260 eV on a coarser mesh, and by a remainder that is fitted to higher cutoffs in small cells, changes it by +0.37 eV. The numerical error is about ±0.08 eV, mostly from the basis.", "Spin–orbit coupling narrows r²SCAN's gap by 0.13 eV, and with its effect on each edge G₀W₀ would give about 5.25 eV."], "on_the_method": {"caveats": ["The numerical error is about ±0.08 eV, mostly from the basis."], "uncertainty_of_the_calculation": {"band gap": "0.08 eV"}}}, "run_times": {"this_calculation": ["G₀W₀@r²SCAN quasiparticle energies with their ground state (34 atoms, 4 k-points, 1,064 bands, 100 eV screening cutoff): 35 s on 4 vCPUs (Intel Xeon).", "G₀W₀@r²SCAN quasiparticle energies with their ground state, 3 runs (34 atoms): from 16 s (4 k-points, 1,190 bands, 105 eV screening cutoff) to 52 s (4 k-points, 2,159 bands, 165 eV screening cutoff) on 16 vCPUs (AMD EPYC), summing to 1.7 min.", "G₀W₀@r²SCAN quasiparticle energies with their ground state (34 atoms, 4 k-points, 4,083 bands, 260 eV screening cutoff): 3.5 min on 60 vCPUs (AMD EPYC).", "r²SCAN single point with band energies (34 atoms, 32 k-points, bands at 2 k-points): 18 s on 4 vCPUs (Intel Xeon).", "r²SCAN+SOC single point with band energies (34 atoms, 32 k-points, with a search for the band edges over many further k-points): 27 s on 16 vCPUs (Intel Xeon).", "Together these used 4.1 vCPU-hours."]}}